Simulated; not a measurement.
{"formula": "Sc2FePd", "space_group": "P4/mmm", "property": "relaxed structure and formation energy", "method": {"name": "r²SCAN", "program": "dft", "known_error": "On magnetic metals in our tests, it missed measured formation enthalpies by 0.08 eV per atom and volumes by 2% on average. Its competing phases and elements may have used any of our builds. Put on one zero, their energies agreed within 0.13 meV per atom in nine of ten, but about one magnetic run in fifty ended in another state."}, "notes": ["A learned potential took the relaxation's first steps, and DFT finished it. No distortion of lower symmetry was looked for, except any that an order of spins or orbitals brings, so the crystal may be unstable against one.", "The hull is built from a list of measured and predicted phases of these elements, in the same method. Most of those were relaxed by a learned potential and then loosely by DFT, which in a few left the potential's cell as it was.", "In our tests the cohesive energies of 22 transition metals missed by 0.4 eV per atom on average, and a compound carries its elements' errors in proportion.", "The states at the Fermi level are averaged over about 0.1 eV.", "r²SCAN puts the magnetic metals Cr, Fe and Co too low in energy beside many of their compounds, so one that has been made can seem unstable, most of all where that element is among its competing phases. In our tests, the formation energies of CoSb, Co₂P, Zr₂Co, HfCo₂, FeGe, FeSi and Cr₃Si lay about 0.1 to 0.2 eV per atom above measured ones, but those of Pt's alloys with Cr or Fe (CrPt₃, FePt, FePt₃ and Fe₃Pt) lay about as far below.", "r²SCAN can give a metal moments that are too large, or that the real one lacks, and can choose the wrong order."], "values": {"formation_energy_eV_per_atom": -0.437, "energy_above_hull_meV_per_atom": 100, "cohesive_energy_eV_per_atom": 4.64, "band_gap_eV": 0.0, "states_at_fermi_level_per_eV_per_atom": 0.9, "unenhanced_sommerfeld_coefficient_mJ_per_K2_per_mol_of_atoms": 2.12, "density_g_per_cm3": 6.13, "volume_Å3_per_atom": 17.07, "magnetic_order": "ferromagnetic", "kind_of_order_is_decided_in_this_method": true, "net_moment_μB_per_formula_unit": 1.16, "dimensions_of_bonding": 3, "is_polar": false, "nearest_neighbours_Å": {"Sc–Fe": 2.77, "Sc–Pd": 2.85}, "neighbours": {"Sc": "4 Fe at 2.77 Å, 4 Pd at 2.85 Å and 6 Sc (1 at 3.15, 4 at 3.23 and 1 at 3.41 Å)", "Fe": "8 Sc at 2.77 Å, 4 Fe at 3.23 Å and 2 Pd at 3.28 Å", "Pd": "8 Sc at 2.85 Å, 4 Pd at 3.23 Å and 2 Fe at 3.28 Å"}, "lowest_mixture_of_other_formulas": [{"formula": "ScFe2", "space_group": "Fd-3m", "share_of_atoms": 0.375, "formation_energy_eV_per_atom": -0.164, "structure_is_from": "the Materials Project"}, {"formula": "Sc2Pd", "space_group": "Fd-3m", "share_of_atoms": 0.375, "formation_energy_eV_per_atom": -0.662, "structure_is_from": "the Materials Project"}, {"formula": "ScPd", "space_group": "Pm-3m", "share_of_atoms": 0.25, "formation_energy_eV_per_atom": -0.908, "structure_is_from": "the Materials Project"}], "energy_above_that_mixture_meV_per_atom": 100}, "structure": {"cell": {"a": 3.227, "c": 6.557}, "sites": [["Sc", "2g", 0, 0, 0.2399], ["Fe", "1c", 0.5, 0.5, 0], ["Pd", "1d", 0.5, 0.5, 0.5]], "relaxed_in": "r²SCAN", "before_relaxation": {"source": "a calculated one from the Alexandria database", "space_group": "P4/mmm", "cell": {"a": 3.216, "c": 6.381}, "sites": [["Sc", "2g", 0, 0, 0.2328], ["Fe", "1c", 0.5, 0.5, 0], ["Pd", "1d", 0.5, 0.5, 0.5]]}}, "notes_on_the_results": {"notes": ["The formation energy is relative to hcp Sc (ferromagnetic in r²SCAN, unlike the real metal; the moments lower that metal by about 40 meV per Sc atom), ferromagnetic bcc Fe and fcc Pd (ferromagnetic in r²SCAN, unlike the real metal; the moments lower that metal by about 10 meV per Pd atom).", "Another structure of this formula, one built by analogy with a form of Sc₂RuPd, in space group Fm-3m, lies 55 meV per atom above the crystal."]}, "run_times": {"relaxation_and_ground_state": ["The learned potential PET-OMat, first guess at the structure, which DFT may not use (4 atoms): 16 s on 4 vCPUs (AMD EPYC).", "r²SCAN single point, 13 runs: from 6 s (4 atoms, 128 k-points, spin-polarised) to 49 s (8 atoms, 800 k-points, spin-polarised) on 4 vCPUs (AMD EPYC), summing to 3.9 min.", "r²SCAN single point (16 atoms, 180 k-points, spin-polarised, light settings): 23 s on 16 vCPUs (AMD EPYC).", "r²SCAN relaxation, 3 runs (4 atoms): from 8 s (512 k-points, 6 steps) to 23 s (576 k-points, spin-polarised, 7 steps) on 4 vCPUs (AMD EPYC), summing to 50 s.", "r²SCAN relaxation, 6 runs: from 14 s (8 atoms, 256 k-points, spin-polarised, 7 steps) to 74 s (4 atoms, 3,072 k-points, spin-polarised, 6 steps) on 16 vCPUs (AMD EPYC), summing to 2.8 min.", "r²SCAN single point, 5 runs (spin-polarised, light settings): from 17 s (8 atoms, 256 k-points) to 75 s (8 atoms, 360 k-points) on 4 vCPUs (AMD EPYC), summing to 3.6 min.", "r²SCAN single point with band energies (4 atoms, 3,072 k-points, bands at 277 k-points, spin-polarised): 13 s on 16 vCPUs (AMD EPYC).", "Together these used 88 vCPU-minutes."]}}